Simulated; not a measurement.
{"formula": "Y4Ge2C", "space_group": "Cmce", "property": "optical response and colour of a metal", "method": {"name": "r²SCAN", "program": "dft", "known_error": "In our tests on 21 metals, its reflectance near 633 nm missed the measured one by 4 percentage points in the median, but by 19 to 28 in copper, TiN and AuAl₂, and in an earlier test by 38 in VN."}, "notes": ["The spectrum is that of independent particles, without local fields or spin–orbit coupling. The free electrons' damping isn't calculated, but taken as 0.1 eV. The transitions between bands are smeared by 0.1 eV, and their lifetimes, which would smooth peaks and dips, are left out.", "A reflectance is a flat surface's at normal incidence, and the colour is that of its mirror reflection in daylight. They and ε are means over polarisations. The film is free-standing and has that mean ε, and the sunlight is AM1.5G. The sphere is far smaller than the wavelength, and a value for a range is a mean over photon energy. The dip is the lowest clear local minimum from 390 to 750 nm, and its place is only rough."], "caution": "Some of these results are doubtful; see the notes after them.", "structure": {"cell": {"a": 6.584, "b": 14.948, "c": 6.798}, "sites": [["Y", "8e", 0.25, 0.0128, 0.25], ["Y", "8f", 0, 0.1691, 0.9512], ["Ge", "8f", 0, 0.1366, 0.5198], ["C", "4a", 0, 0, 0]], "relaxed_in": "r²SCAN", "starting_structure": "a calculated one from the Alexandria database"}, "values": {"unscreened_plasma_energy_of_free_electrons_eV": null, "polarisation_of_plasmon_and_onset": "none, as they are those of the mean ε", "lowest_plasmon_eV": null, "interband_onset_eV": null, "reflectance_percent": {"450 nm": 38, "550 nm": 43, "633 nm": 42, "650 nm": 42}, "permittivity_at_633_nm": {"ε1": 7.7, "ε2": 14}, "dip_in_reflectance": {"wavelength_nm": 430, "reflectance_percent": 37}, "interband_ε2": {"0.5 eV": 24, "0.75 eV": 19, "1 eV": 17, "1.25 eV": 16, "1.5 eV": 16, "2 eV": 14, "3 eV": 10, "5 eV": 7.7}, "colour_CIELAB": {"L*": 72, "a*": -4, "b*": 5, "C*": 6}, "sunlight_absorbed_by_an_opaque_piece_percent": 56, "daylight_through_a_10_nm_film_percent": 30, "width_of_hyperbolic_range_eV": 0.0, "absorption_of_a_small_sphere_in_water_um2_per_um3": {"400 to 700 nm": 15, "700 to 1350 nm": 4.9}, "mean_interband_ε2_from_800_to_2500_nm": 18}, "ground_state": {"method": "r²SCAN", "program": "dft", "energy_above_hull_meV_per_atom": 31, "magnetic_order": "none"}, "notes_on_the_results": {"notes": ["In this method it is a semimetal, whose few free carriers depend on how the Fermi level is smeared. Their plasma energy comes out about 0.9 eV (0.8 along a, 0.6 along b and 1.1 along c), which is too rough to count as a value, and the plasmon gets none either.", "Up to 8 eV, the mean ε₂ of the transitions between bands has local peaks of 25 at 0.5 eV and 13 at 3.6 eV. It is already over 1 at 0.3 eV, the lowest energy that is looked at, so no onset is given.", "At 633 nm, depending on the polarisation, it reflects 42% along a, 46% along b and 39% along c, a contrast of 7 points.", "The absorption of a small sphere of it in water has no strong, clear peak between 0.5 and 5 eV, but rises to 59 μm² per μm³ by 5 eV. The sphere's plasmon needs ε₁ near −3.5 and a small ε₂.", "From 3.77 eV to 4.30 eV, ε₁ is negative for one polarisation and positive for another, and that is the widest of several such stretches. But to count as hyperbolic it has to be larger in size than ε₂ in both, and no such range is 0.05 eV wide. Within that stretch it comes nearest at 4.07 eV, where ε is −1.7 + 11i along a, 1.7 + 11i along b and −1.0 + 9.2i along c.", "The remaining notes are on the crystal's structure and ground state.", "The ground state's bands, in r²SCAN, touch or overlap only slightly, and that functional can close a real gap."]}, "run_times": {"this_property": ["r²SCAN single point with independent-particle optics (14 atoms, 200 k-points, 100-point k-mesh for the optics, 210 bands, k·p interpolation between the k-points): 2.6 min on 4 vCPUs (AMD EPYC)."]}}